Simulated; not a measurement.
{"material": "A free film of tetragonal (P4₂/nmc) HfO2 with (101) faces, 5 layers of cations thick, with its lattice free, bare", "series": ["A free film of tetragonal (P4₂/nmc) HfO2 with (101) faces, 5 layers of cations thick, bare. What changes is the strain.", "A free film of HfO2 with faces that come from the fluorite cube's {111}, 5 layers of cations thick, with its lattice free, bare. What changes is the phase and its face.", "A free film of a compound in the phase tetragonal (P4₂/nmc) with (101) faces, 5 layers of cations thick, with its lattice free, bare. What changes is the compound.", "A free film of tetragonal (P4₂/nmc) HfO2 with (101) faces, with its lattice free, bare. What changes is the thickness."], "method": "Plane-wave PAW DFT in VASP 6.6.1, with static nuclei and a 600 eV cutoff, on a neutral periodic film of Hf20O40 with 14 Å of vacuum and a dipole correction. It was cut from the crystal's r²SCAN+rVV10 structure (indexed on a cell of 3.565, 3.565 and 5.157 Å at 90.0°, 90.0° and 90.0°), with a face of 7.131 × 7.212 Å at 60.4°. Energies are on a 1×2 k-mesh that is shifted off Γ. Levels are on a 2×2 one with Γ, which can miss a band's edge, and so are HSE06's energies, as differences from r²SCAN+rVV10's. One-shot HSE06 is HSE06's energy and levels on r²SCAN+rVV10's orbitals, without self-consistency. There is no vibrational energy, substrate or electrode. It began as the film that was found at that lattice with the help of the learned potential PET-MAD, whose search is in its own record, and r²SCAN+rVV10 then relaxed its atoms and its face's cell, with steps from PET-MAD. Areas are those before that, and its bonds are compared with the crystal's with that strain undone. That ended out of its phase, so it also freed 1 other form from that lattice. This one ended lowest, and came from the first start. Every atom was free, with no symmetry. The other functionals' values are single points on that structure and on its crystal's. By our own marks, a film keeps its phase if at most a twentieth of its middle layers' bonds break, as few are new, and as vectors they lie within 0.3 Å of the crystal's on average, and keep 40% of the differences between their lengths. A bond that moves by over 1.2 Å counts as broken.", "known_errors": ["r²SCAN+rVV10's bare surface energies, as means over Wulff shapes, against 17 measured on oxides, nearly all by calorimetry on powders: 28% off on average (our mark is 25%), and 7 are too large in size; the changes between them are 79% off (mark 50%), and 37 of 49 go the right way. This missed our marks. The measurements disagree too: monoclinic ZrO2 has 3.45 J/m² by its heat of solution (Radha et al., 2009), and 1.93 by that of adsorbing water (Drazin and Castro, 2015).", "r²SCAN+rVV10's shifts of the outer atoms, against 18 from diffraction on TiO2, Al2O3, MgO and ZnO: 64% off on average (our mark is 40%), and 12 are too large in size; 16 of 18 have the right sign. This missed our marks.", "The crystals' ionisation energies in HSE06, one-shot or self-consistent, against 9 from photoemission on oxides and GaN: 7% off on average (our mark is 10%), and 3 are too large in size; the changes between them are 71% off (mark 50%), and 24 of 27 go the right way. This missed our marks.", "A search with twice the effort, from another seed, found a lower form, by over 0.02 J/m², in 0 of 40 bare films that keep their phase. The largest gain was 0.00 J/m², or 0% of their mean surface energy.", "The records give the forms so found, but a film with no such start may have missed as much.", "In PBEsol, Quantum ESPRESSO's energies for each area differ from VASP's by 1.1% on average, in 82 of our bare films.", "On average over the 348 of our bare HfO2 films that had both, one-shot HSE06 differs from self-consistent HSE06 by 0.3% in the energy for each area, +0.05 eV (+0.6%) in the ionisation energy and +0.13 eV (+2.5%) in the gap.", "Another code, our DFT code, with its own PAW files, puts the polar, antipolar and tetragonal crystals' r²SCAN+rVV10 energies over the monoclinic's within 2.1 meV per cation of VASP's, and within 3.5%."], "doubts": ["Some of these results are doubtful; see the notes after them."], "thickness_at_the_crystal's_density_nm": 1.47, "energies": {"about": "The film's energy over that of its crystal, for the area of its two faces, so it's their mean.", "excess_energy_J_per_m2": {"r²SCAN+rVV10": 1.101, "r²SCAN": 0.85, "PBEsol": 0.773, "LDA": 0.996, "one-shot HSE06": 0.695, "spread_as_percent_of_the_main_value": 37}, "the_compound's_usual_phase": "monoclinic (P2₁/c)", "the_film's_energy_over_that_phase's_crystal_meV_per_cation": {"r²SCAN+rVV10": 434.9, "r²SCAN": 384.6, "PBEsol": 350.5, "LDA": 392.5, "one-shot HSE06": 349.3}, "its_own_crystal's_part_of_that_meV_per_cation": {"r²SCAN+rVV10": 127.8, "r²SCAN": 147.5, "PBEsol": 134.8, "LDA": 114.6, "one-shot HSE06": 155.5}}, "r²SCAN+rVV10_stress": {"principal_strains_percent": [-5.49, -9.1], "energy_gained_by_freeing_the_lattice_meV_per_cation": 127.2}, "levels_eV": {"the_top's_vacuum_over_the_bottom's": {"r²SCAN+rVV10": -0.01, "r²SCAN": -0.01, "PBEsol": -0.01, "LDA": -0.01}, "about_the_edges": "Against the vacuum beside each face. The film's own edges are its last filled and first empty levels, wherever in the film they lie.", "the_film's_own_edges": {"r²SCAN+rVV10": {"top": {"ionisation_energy": 7.17, "electron_affinity": 2.32}, "bottom": {"ionisation_energy": 7.18, "electron_affinity": 2.33}, "gap": 4.85}, "one-shot HSE06": {"top": {"ionisation_energy": 7.92, "electron_affinity": 1.9}, "bottom": {"ionisation_energy": 7.92, "electron_affinity": 1.91}, "gap": 6.01}}}, "r²SCAN+rVV10_structure": {"about": "Coordinations are Hoppe's effective ones, with their weighted bond lengths. An anion's charge is Bader's, with its hydrogens'. A face's anions are those down to 1.2 Å under its outer layer of cations.", "space_group_within_0.05_A": "P2_1/m", "its_cut_leaves_two_like_faces": true, "the_crystal": {"coordination": 6.8, "bond_A": 2.143, "bader_charge_e": 2.68, "anions": ["8 O on 4 cations at 2.21 Å, -1.34 e"]}, "layers_of_cations_from_the_top": {"coordination": [6.4, 6.7, 6.7, 6.7, 6.4], "bond_A": [2.128, 2.116, 2.116, 2.116, 2.128], "bader_charge_e": [2.64, 2.64, 2.64, 2.64, 2.64]}, "spacings_between_them_A": [3.49, 3.504, 3.504, 3.491], "their_changes_from_the_crystal's_percent": [19.0, 19.5, 19.5, 19.0], "each_face's_anions_and_any_foreign_ones_inside": {"top": ["6 O on 3 cations at 2.12 Å, -1.32 e", "2 O on 4 cations at 2.16 Å, -1.34 e"], "bottom": ["6 O on 3 cations at 2.12 Å, -1.32 e", "2 O on 4 cations at 2.16 Å, -1.34 e"]}, "cell_A": [[6.739, 0.001, 0.0], [3.37, 5.699, 0.0], [0.0, 0.0, 30.0]], "fractional_positions": {"O": "0.4056 0.6899 0.7668; 0.9055 0.6899 0.7668; 0.9342 0.1325 0.7572; 0.4342 0.1325 0.7572; 0.5711 0.3587 0.7104; 0.0711 0.3587 0.7104; 0.6115 0.7778 0.6989; 0.1115 0.7778 0.6989; 0.2460 0.0088 0.6522; 0.7459 0.0088 0.6522; 0.2931 0.4145 0.6363; 0.7931 0.4145 0.6363; 0.4197 0.6611 0.5968; 0.9197 0.6611 0.5968; 0.9700 0.0605 0.5822; 0.4700 0.0605 0.5822; 0.6003 0.2997 0.5350; 0.1003 0.2997 0.5350; 0.6510 0.6984 0.5195; 0.1510 0.6984 0.5195; 0.7765 0.9473 0.4805; 0.2765 0.9473 0.4805; 0.8270 0.3461 0.4650; 0.3270 0.3461 0.4650; 0.9574 0.5854 0.4178; 0.4574 0.5854 0.4178; 0.0076 0.9847 0.4032; 0.5076 0.9847 0.4032; 0.6343 0.2314 0.3637; 0.1343 0.2314 0.3637; 0.1814 0.6371 0.3479; 0.6814 0.6371 0.3479; 0.8158 0.8682 0.3011; 0.3158 0.8682 0.3011; 0.3562 0.2873 0.2896; 0.8562 0.2873 0.2896; 0.9931 0.5135 0.2429; 0.4931 0.5135 0.2429; 0.0218 0.9560 0.2332; 0.5218 0.9560 0.2332", "Hf": "0.7526 0.4959 0.7427; 0.2526 0.4959 0.7427; 0.2501 0.0009 0.7236; 0.7501 0.0009 0.7236; 0.1101 0.7804 0.6286; 0.6101 0.7804 0.6286; 0.6028 0.2950 0.6050; 0.1028 0.2950 0.6050; 0.4677 0.0648 0.5124; 0.9677 0.0648 0.5124; 0.9597 0.5809 0.4876; 0.4597 0.5809 0.4876; 0.8245 0.3508 0.3950; 0.3245 0.3508 0.3950; 0.3173 0.8654 0.3714; 0.8173 0.8654 0.3714; 0.1773 0.6450 0.2764; 0.6773 0.6450 0.2764; 0.6747 0.1500 0.2573; 0.1747 0.1500 0.2573"}}, "notes_on_the_results": {"doubts": ["This film has left the phase that it was cut from, so its values are those of what it became, and its energy for each area isn't that phase's surface energy. "]}, "run_times": ["a crystal's r²SCAN+rVV10 relaxation in VASP, with steps from PET-MAD, 6 runs (12 atoms): 264 to 519 s each on 8 vCPUs (AMD EPYC).", "a search of the faces with the learned potential PET-MAD, 2 runs (60 atoms): 212 to 386 s each on 16 vCPUs (AMD EPYC).", "a film's r²SCAN+rVV10 relaxation in VASP, with steps from PET-MAD, 8 runs (60 atoms): 738 to 2,534 s each on 16 vCPUs (AMD EPYC, Intel Xeon).", "relaxations with the learned potential PET-MAD (60 atoms): 65 s on 8 vCPUs (AMD EPYC).", "a film's single points in VASP, in r²SCAN+rVV10, r²SCAN, PBEsol and the LDA, with Bader's charges by critic2 (60 atoms): 761 s on 16 vCPUs (AMD EPYC).", "a film's one-shot HSE06 single point in VASP, after one in r²SCAN+rVV10 (60 atoms): 989 s on 16 vCPUs (AMD EPYC).", "a crystal's single points in VASP, in r²SCAN+rVV10, r²SCAN, PBEsol and the LDA, with Bader's charges by critic2, 2 runs (12 atoms): 244 to 288 s each on 8 vCPUs (AMD EPYC).", "a crystal's one-shot HSE06 single point in VASP, after one in r²SCAN+rVV10, 3 runs (12 atoms): 135 to 234 s each on 8 vCPUs (AMD EPYC).", "a crystal's r²SCAN+rVV10 relaxation in VASP, with steps from PET-MAD, 3 runs (12 to 24 atoms): 415 to 482 s each on 16 vCPUs (AMD EPYC).", "a crystal's single points in VASP, in r²SCAN+rVV10, r²SCAN, PBEsol and the LDA, with Bader's charges by critic2 (12 atoms): 176 s on 16 vCPUs (AMD EPYC)."]}